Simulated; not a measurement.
{"formula": "CdZnTe2", "space_group": "R3m", "property": "spin–orbit splittings at the band edges", "method": {"name": "r²SCAN with spin–orbit coupling", "program": "dft", "known_error": "In our tests on 11 semiconductors with no atom heavier than tellurium, r²SCAN's split-off energies were typically 5% under the measured ones (in Carrier and Wei, arXiv:cond-mat/0403409), while its gaps are usually too narrow, and its spin splittings have had only one test against measurement (Sakano et al., arXiv:1205.3005)."}, "notes": ["The bands, and so the gap, were made self-consistent with spin–orbit coupling, with no atom moved.", "The remaining notes are on the crystal's structure and ground state.", "The gap in r²SCAN+rVV10 is typically 20 to 30% too narrow, by our tests.", "With spin–orbit coupling a gap in r²SCAN+rVV10 is usually too narrow, so it needn't be nearer the real one than the gap without."], "structure": {"cell": {"a": 4.446, "c": 21.933}, "sites": [["Cd", "3a", 0, 0, 0], ["Zn", "3a", 0, 0, 0.4977], ["Te", "3a", 0, 0, 0.128], ["Te", "3a", 0, 0, 0.6176]], "relaxed_in": "r²SCAN+rVV10", "starting_structure": "a calculated one from the Alexandria database"}, "values": {"r²SCAN_gap_without_the_coupling_eV": 1.27, "r²SCAN_gap_with_the_coupling_eV": 1.01, "valence_top_at": "Γ", "conduction_bottom_at": "Γ", "valence_split_off_energy_eV": 0.83, "valence_spin_splitting_meV": 0, "valence_spin_splitting_coefficient_α_eV_Å": "under 0.05", "conduction_spin_splitting_meV": 0, "conduction_spin_splitting_coefficient_α_eV_Å": 0.21}, "ground_state": {"method": "r²SCAN+rVV10", "program": "dft", "energy_above_hull_meV_per_atom": 21, "magnetic_order": "none"}, "notes_on_the_results": {"notes": ["Without the coupling, the valence edge at Γ has three levels within 152 meV. With it, the second pair of levels there lies 113 meV lower than the first, and the third 891 meV lower. That fits one threefold level which the crystal field has split, with a split-off energy of 825 meV, though the levels' orbitals weren't examined.", "Without the coupling, the conduction edge isn't a threefold level that lies clear of the other bands, so it gets no split-off energy.", "Spins at the valence edge: the band's two branches lie within 1 meV of each other. Near Γ they have no splitting that is linear in k, or one with a coefficient under 0.05 eV Å.", "Spins at the conduction edge: the band's two branches lie within 1 meV of each other. Near Γ they part by 2αk, with a linear coefficient α of 0.21 eV Å across [0 0 1] and next to nothing along it. The spins circle round the point at right angles to k, in Rashba's pattern. Their component along any one axis makes up at most 50% of their squared length, with each direction of k weighted by its splitting squared. By the same measure, Rashba's pattern makes up 100%.", "The remaining notes are on the crystal's structure and ground state.", "Another structure of this formula, one from the Materials Project in space group I-42d, lies 18 meV per atom below the crystal."]}, "run_times": {"this_property": ["r²SCAN single point, 2 runs (4 atoms): 6 s (108 k-points) and 7 s (338 k-points) on 4 vCPUs (AMD EPYC).", "r²SCAN single point with band energies, 2 runs (4 atoms, 108 k-points): 4 s (bands at 3 k-points) and 8 s (bands at 68 k-points) on 4 vCPUs (AMD EPYC).", "r²SCAN+SOC single point with band energies (4 atoms, 108 k-points, with a search for the band edges over many further k-points): 11 s on 16 vCPUs (AMD EPYC).", "Together these used 4.6 vCPU-minutes."]}}